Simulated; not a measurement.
{"formula": "Na3CoH6", "space_group": "Pnma", "property": "band gap", "method": {"name": "HSE06, without phonons or spin–orbit coupling, but for the values that name the coupling", "program": "dft", "known_error": "In our tests on eight compounds of Cr, Fe, Co or Ni without moments, HSE06's gap was always wider than the measured one, by 0.5 to 2.3 eV, about as much as it lay above plain r²SCAN's."}, "notes": ["If this gap lies between the filled and the empty d levels of Co, HSE06 may overstate it, since in pyrite it sets such levels over 1 eV farther apart than GW does (Zhang and Jiang, 2021, Front. Chem. 9, 747972).", "HSE06's band edges were sought on its k-mesh, at points where the ground state's bands lie at or near their edges, and where its own levels pointed to a narrower gap. So a place that symmetry doesn't fix is usually taken from those bands, and is only rough.", "Coordinates of k are in the reciprocal axes of the conventional cell."], "values": {"band_gap_eV": 4.47, "gap_type": "direct", "valence_top_at": "near k = (0.04, 0.44, 0.04)", "conduction_bottom_at": "near k = (0.04, 0.44, 0.04)", "least_direct_gap_eV": 4.47, "band_gap_with_spin_orbit_eV": 4.42}, "structure": {"cell": {"a": 8.99, "b": 5.051, "c": 9.288}, "sites": [["Na", "4c", 0.0446, 0.25, 0.1269], ["Na", "4c", 0.2175, 0.25, 0.7508], ["Na", "4c", 0.3969, 0.25, 0.0335], ["Co", "4c", 0.2214, 0.25, 0.3994], ["H", "4c", 0.1315, 0.25, 0.5384], ["H", "4c", 0.3064, 0.25, 0.2554], ["H", "8d", 0.1132, 0.0402, 0.3404], ["H", "8d", 0.1746, 0.5304, 0.9605]], "relaxed_in": "r²SCAN", "starting_structure": "a calculated one from the Open Quantum Materials Database"}, "ground_state": {"method": "r²SCAN", "program": "dft", "energy_above_hull_meV_per_atom": 0, "band_gap_eV": 2.52, "magnetic_order": "none"}, "notes_on_the_results": {"notes": ["The gap with spin–orbit coupling is HSE06's, less the 0.05 eV that the coupling takes from the gap in r²SCAN on this structure."]}, "run_times": {"this_property": ["HSE06 single point with band energies (40 atoms, 45 k-points, bands at 9 k-points): 58 s on 16 vCPUs (Intel Xeon).", "r²SCAN+SOC single point with band energies (40 atoms, 24 k-points, with a search for the band edges over many further k-points): 21 s on 16 vCPUs (Intel Xeon).", "Together these used 21 vCPU-minutes.", "Of these, the runs added for a study of the band edges with spin–orbit coupling (methods run: r²SCAN+SOC) used 5.6 vCPU-minutes.", "A calculation may also rest on runs that weren't added for it."]}}